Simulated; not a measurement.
{"formula": "NaYTe2", "space_group": "R-3m", "property": "electric field gradients and quadrupole couplings", "method": {"name": "r²SCAN+rVV10", "program": "dft", "known_error": "In our tests on 74 crystals, 83 quadrupole couplings of various elements lay typically 10% from the measured ones, and within 25% four times in five, though small ones can be far off."}, "notes": ["The gradients are for atoms at rest. Vzz is the tensor's principal value of largest size. A coupling is the size of eQVzz/h, for the isotope's tabulated quadrupole moment Q (Stone, IAEA, INDC(NDS)-0833, 2021).", "Spin–orbit coupling is left out, which can move the gradients at and beside Te. In our tests it moved some heavy elements' by next to nothing, and Bi's in Bi₂Se₃ by over half.", "The remaining notes are on the crystal's structure and ground state.", "The gap in r²SCAN+rVV10 is typically 20 to 30% too narrow, by our tests.", "With spin–orbit coupling a gap in r²SCAN+rVV10 is usually too narrow, so it needn't be nearer the real one than the gap without."], "values": {"sites": {"Na": {"Vzz_1e21_V_per_m2": -0.043, "asymmetry": 0.0, "Vzz_axis": "along c", "isotope": "23Na", "quadrupole_coupling_size_MHz": 0.108, "highest_NQR_line_MHz": 0.054}, "Y": {"Vzz_1e21_V_per_m2": -0.21, "asymmetry": 0.0}, "Te": {"Vzz_1e21_V_per_m2": -0.28, "asymmetry": 0.0}}}, "structure": {"cell": {"a": 4.402, "c": 22.268}, "sites": [["Na", "3a", 0, 0, 0], ["Y", "3b", 0, 0, 0.5], ["Te", "6c", 0, 0, 0.2452]], "relaxed_in": "r²SCAN+rVV10", "starting_structure": "a calculated one, made by putting other elements into a structure from the Materials Project or the Crystallography Open Database and relaxing it with the learned potential PET-OMat"}, "ground_state": {"method": "r²SCAN+rVV10", "program": "dft", "energy_above_hull_meV_per_atom": 0, "magnetic_order": "none"}, "run_times": {"this_property": ["r²SCAN+rVV10 single point with electric field gradients (4 atoms, 338 k-points): 10 s on 4 vCPUs (Intel Xeon)."]}}